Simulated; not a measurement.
{"formula": "Na2PbGeCl6", "space_group": "R3", "property": "relaxed structure and formation energy", "method": {"name": "r²SCAN+rVV10", "program": "dft"}, "notes": ["A learned potential took the relaxation's first steps, and DFT finished it. No distortion of lower symmetry was looked for, except any that an order of spins or orbitals brings, so the crystal may be unstable against one.", "The values with spin–orbit coupling rest on a further run, with no atom moved. All the others leave it out. In our tests on four compounds of Pb, formation energies lay 0.12 eV per atom below measured enthalpies on average without the coupling, and 0.03 below with it.", "The hull is built from a list of measured and predicted phases of these elements, in the same method. Most of those were relaxed by a learned potential and then loosely by DFT, which in a few left the potential's cell as it was.", "Without spin–orbit coupling, which lowers free atoms of Tl, Pb, Bi and Po, the cohesive energy is too high.", "A label such as Na1 counts that element's sites, in the structure's order.", "The formation energy is relative to bcc Na, fcc Pb, diamond Ge and Cl₂ molecules.", "Our list of phases has no other structure of this formula, so none was compared.", "Without spin–orbit coupling, the gap in r²SCAN+rVV10 of a halide of Tl or Pb is typically about 10% too narrow.", "With spin–orbit coupling a gap in r²SCAN+rVV10 is usually too narrow, so it needn't be nearer the real one than the gap without."], "values": {"formation_energy_eV_per_atom": -1.538, "energy_above_hull_meV_per_atom": 49, "cohesive_energy_eV_per_atom": 3.27, "band_gap_eV": 3.64, "gap_is_direct": false, "least_direct_gap_eV": 3.69, "density_g_per_cm3": 3.31, "volume_Å3_per_atom": 27.05, "magnetic_order": "none", "formation_energy_with_spin_orbit_eV_per_atom": -1.507, "band_gap_with_spin_orbit_eV": 3.02, "least_direct_gap_with_spin_orbit_eV": 3.04, "dimensions_of_bonding": 3, "is_polar": true, "nearest_neighbours_Å": {"Ge–Cl": 2.49, "Na–Cl": 2.69, "Pb–Cl": 2.77}, "neighbours": {"Na1": "6 Cl (3 at 2.74 and 3 at 2.80 Å) [NaCl₆ octahedron, angles 82 to 102°]", "Na2": "6 Cl (3 at 2.69 and 3 at 2.87 Å) [NaCl₆ octahedron, angles 74 to 106°]", "Pb": "6 Cl (3 at 2.77 and 3 at 3.05 Å)", "Ge": "6 Cl (3 at 2.49 and 3 at 2.97 Å)", "Cl1": "2 Na at 2.69 and 2.80 Å, 1 Pb at 2.77 Å and 1 Ge at 2.97 Å", "Cl2": "1 Ge at 2.49 Å, 2 Na at 2.74 and 2.87 Å and 1 Pb at 3.05 Å"}, "shortest_distances_of_other_pairs_Å": {"Na–Ge": 3.57, "Na–Pb": 3.6}, "lowest_mixture_of_other_formulas": [{"formula": "NaCl", "space_group": "Fm-3m", "share_of_atoms": 0.4, "formation_energy_eV_per_atom": -2.147, "structure_is_from": "the Materials Project"}, {"formula": "PbCl2", "space_group": "Pnma", "share_of_atoms": 0.3, "formation_energy_eV_per_atom": -1.464, "structure_is_from": "the Materials Project"}, {"formula": "GeCl4", "space_group": "P2_1/c", "share_of_atoms": 0.25, "formation_energy_eV_per_atom": -1.155, "structure_is_from": "the Materials Project"}, {"formula": "Ge", "share_of_atoms": 0.05}], "energy_above_that_mixture_meV_per_atom": 49}, "structure": {"cell": {"a": 7.132, "c": 18.422}, "sites": [["Na", "3a", 0, 0, 0], ["Na", "3a", 0, 0, 0.4891], ["Pb", "3a", 0, 0, 0.1954], ["Ge", "3a", 0, 0, 0.683], ["Cl", "9b", 0.0067, 0.3009, 0.0989], ["Cl", "9b", 0.0278, 0.7366, 0.6016]], "relaxed_in": "r²SCAN+rVV10", "before_relaxation": {"source": "a calculated one from the Alexandria database", "space_group": "R3", "cell": {"a": 7.237, "c": 19.216}, "sites": [["Na", "3a", 0, 0, 0], ["Na", "3a", 0, 0, 0.4893], ["Pb", "3a", 0, 0, 0.19], ["Ge", "3a", 0, 0, 0.6803], ["Cl", "9b", 0.0025, 0.2996, 0.0993], ["Cl", "9b", 0.0177, 0.7305, 0.6032]]}}, "notes_on_the_results": {"notes": ["Through its 6 Cl, Na1 shares a face with 1 Pb, edges with 3 Ge, and corners with 6 Na (Na–Cl–Na 132 to 139°) and 3 Pb. Through its 6 Cl, Na2 shares a face with 1 Ge, edges with 3 Pb, and corners with 6 Na (Na–Cl–Na 132 to 139°) and 3 Ge. Through its 6 Cl, Pb shares a face with 1 Na, edges with 3 Na, and corners with 3 Na and 6 Ge. Through its 6 Cl, Ge shares a face with 1 Na, edges with 3 Na, and corners with 3 Na and 6 Pb.", "No moments survive from a start with parallel spins.", "The band gap is indirect, from Γ to a point near k = (0.26, −0.23, 0.35). At their nearest, the two edges' k-points lie 0.28 Å⁻¹ apart. The least direct gap lies at Γ. Here k is in the reciprocal axes of the conventional cell."], "on_the_method": {"known_error": "On compounds with a large volume per atom in our tests, it missed measured formation enthalpies by 0.06 eV per atom and volumes by 1.7% on average. Its competing phases and elements may have used any of our builds. Put on one zero, their energies agreed within 0.13 meV per atom in nine of ten, but about one magnetic run in fifty ended in another state."}}, "run_times": {"relaxation_and_ground_state": ["The learned potential PET-MAD, first guess at the structure, which DFT may not use (10 atoms): 18 s on 4 vCPUs (AMD EPYC).", "r²SCAN+rVV10 single point, 3 runs (10 atoms): from 4 s (3×3×3 k-mesh) to 16 s (50 k-points, spin-polarised) on 4 vCPUs, summing to 29 s.", "r²SCAN+rVV10 relaxation (10 atoms, 50 k-points, 7 steps): 6 s on 16 vCPUs (AMD EPYC).", "r²SCAN+rVV10 single point with band energies, 3 runs (10 atoms, 50 k-points): from 8 s (bands at 15 k-points) to 18 s (bands at 41 k-points) on 4 vCPUs, summing to 36 s.", "r²SCAN+rVV10+SOC single point with band energies, 2 runs (10 atoms, 3×3×3 k-mesh): 13 s (bands at 10 k-points) and 14 s (with a search for the band edges over many further k-points) on 16 vCPUs (Intel Xeon).", "Together these used 14 vCPU-minutes."]}}